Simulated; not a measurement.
{"formula": "YRuRhGe2", "space_group": "I-4m2", "property": "orbital make-up of the electronic states", "method": {"name": "r²SCAN, with Löwdin's projections of the states", "program": "our DFT code", "known_error": "In our tests on 61 crystals, our DFT code and VASP agreed within 0.05 eV on a centre and 1 point on a share nine times in ten, but another choice of orbitals often changes a share by 10 to 60% of itself, and typically moves a centre by 0.1 eV, or by 0.3 for an early metal's d and 0.7 for a metal's p."}, "notes": ["Our DFT code projects the states on free atoms' orbitals, made orthogonal by Löwdin's method, and our own script averages over energy, so counts and shares are approximate.", "A shell's centre is the mean energy of the middle 80% of its filled states, over all its element's atoms, and its marks are the means around their 10% and 90% points. Its count includes its share of the bonds, so a formally empty shell has one too.", "Energies are from the Fermi level, and states are counted down to −12 eV, or −17 for Y 4d, Ge 4s and Ge 4p. A shell may have gaps between its marks, so its centre is a mean and needn't be a level. Weight in a distant band can pull a mark far out, and the centre too.", "Densities of states are of both spins, and are converged to about 5%, except beside narrow peaks and in dips. Those at the Fermi level are averaged over about 0.1 eV, so beside a steep edge they take in its tail.", "The rest of the states lies in shells that aren't named, such as most elements' outer s, or in no orbital, as between the atoms. Most metals' empty p shells aren't projected on, so their neighbours' counts and shares take in part of that weight.", "The d shell of Y is wide enough to take in part of the neighbours' states, so its weight in the filled states and at the Fermi level can be too high."], "values": {"filled_shells": {"Y 4d": {"electrons_per_atom": 1.9, "centre_eV": -2.74, "lower_mark_eV": -7.9, "upper_mark_eV": -0.4}, "Ru 4d": {"electrons_per_atom": 7.5, "centre_eV": -2.44, "lower_mark_eV": -5.0, "upper_mark_eV": -0.9}, "Rh 4d": {"electrons_per_atom": 8.4, "centre_eV": -3.03, "lower_mark_eV": -5.1, "upper_mark_eV": -1.3}, "Ge 4s": {"electrons_per_atom": 1.3, "centre_eV": -9.58, "lower_mark_eV": -10.9, "upper_mark_eV": -5.2}, "Ge 4p": {"electrons_per_atom": 2.8, "centre_eV": -3.81, "lower_mark_eV": -6.3, "upper_mark_eV": -1.4}}, "states_at_the_fermi_level_per_eV_per_atom": 0.35, "mean_states_per_eV_per_atom_in_ranges_from_the_fermi_level": {"−1.5 to 0 eV": 0.64, "−0.3 to 0 eV": 0.38, "0 to 0.3 eV": 0.33, "0 to 1.5 eV": 0.51}, "shares_at_the_fermi_level_percent": {"Y 4d": 31, "Ru 4d": 26, "Ge 4p": 17, "Rh 4d": 14, "Ge 4s": 3, "the rest": 10}, "states_at_the_fermi_level_per_eV_per_atom_of_its_element": {"Y 4d": 0.53, "Ru 4d": 0.45, "Rh 4d": 0.24, "Ge 4s": 0.026, "Ge 4p": 0.15}}, "structure": {"cell": {"a": 4.175, "c": 10.04}, "sites": [["Y", "2a", 0, 0, 0], ["Ru", "2c", 0, 0.5, 0.25], ["Rh", "2d", 0, 0.5, 0.75], ["Ge", "4e", 0, 0, 0.3734]], "relaxed_in": "r²SCAN", "starting_structure": "a calculated one from the Open Quantum Materials Database"}, "ground_state": {"method": "r²SCAN", "program": "our DFT code", "energy_above_hull_meV_per_atom": 0, "magnetic_order": "none"}, "notes_on_the_results": {"notes": ["Within 1.5 eV of the Fermi level the density of states, per eV and atom and averaged over about 0.1 eV, is highest (1.19) at −1.25 eV. Within 1.5 eV of the Fermi level it is lowest (0.32) at +0.25 eV."]}, "run_times": {"this_property": ["Our DFT code, r²SCAN single point with density of states (5 atoms, 9×9×9 k-mesh, 17×17×17 k-mesh for the density of states): 42 s on 4 vCPUs (AMD EPYC)."]}}